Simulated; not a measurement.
{"material": "amorphous Si₂N₂O", "defect": "Ga in place of Si", "method": "These results are calculated by density functional theory, in the hybrid HSE06 unless a key names another functional. The film is modelled by 6 periodic cells, with no surface, which were chosen from 32 for a low energy, a wide gap and few dangling bonds. First the learned potential PET-MAD-S 1.6 quenched 1 from the melt at about 60 K/ps, with springs to keep hot anions from pairing; learned NEP potentials quenched 5 from the melt at about 4 K/ps and a chosen density, with springs against gas molecules, and the learned PET-MAD-S 1.6 annealed those. r²SCAN then aged each by keeping whichever of over 100 local disturbances lowered it, and r²SCAN+rVV10 relaxed it to zero stress. Plain r²SCAN then relaxed its atoms once more. Each site is a random Si atom of a cell. The film only relaxes about the defect, and isn't melted or annealed with it, so an impurity that was there during growth may be bonded otherwise. Our plane-wave PAW DFT code relaxed each charge at fixed volume and spin, first in r²SCAN (500 eV) from distorted starts and from the neighbouring charges' structures, and then in HSE06 (450 eV) from the best of those, at the k-point (¼, ¼, ¼), with Γ too for the band edges. Spin–orbit coupling and zero-point motion are left out. Charged cells have Kumagai and Oba's correction, and vertical levels that of Gake et al., both in our own code, with the film's dielectric constants from perturbation theory in r²SCAN, at Γ in one to three of its cells.", "known_error": "In our tests, mostly on vacancies, H and main-group guests in oxides and nitrides, a site's thermodynamic level in HSE06 moved by 0.05 eV in VASP at the same structures (root mean square), by 0.2 in a cell four times as large, and by 0.2 with 60% more starts, which moved a mean of six sites by 0.1. Most hardly moved, and a few by 1 eV or more. Those starts moved HSE06's vertical levels by 0.4 eV, and formation energies in both HSE06 and r²SCAN by 0.2, apart from two sites in Si₃N₄. Where we compared them, HSE06's gaps of such cells lay from about 1.5 eV under measured ones (SiO₂ and AlN) to about 1 over (Nb₂O₅), so whether a level near an edge is in a real film's gap isn't settled.", "check_against_measurements": "We found no measured level of an identified defect in an amorphous nitride. In HSE06, eleven vertical levels in amorphous oxides were 0.9 eV from measured absorption, photoemission and detrapping energies (root mean square), which misses our bar of 0.6, though an absorption also has the attraction that these leave out. The error in a change was 1.2 eV, against 2.1 for predicting none. HSE06's thermodynamic levels in two silicate glasses failed against redox potentials in melts: under 80% of pairs were in order, and changes were worse than predicting none. A melt compensates each charge and these cells don't, and the errors follow the defect's charge, by about 1 eV for each unit.", "definitions": "A level is the Fermi level at which two relaxed charges are equal in energy, whatever barrier lies between them. A vertical level keeps the atoms of its first charge, and has no attraction between electron and hole. Each method's edges are its own highest filled and lowest empty levels of the same cell with nothing added. They can be tail states, and they and the film's own traps can lie on the miscoordinated atoms that a fast quench leaves. U is the level at which a charge gains an electron less that at which it loses one. It is given only at sites where every carrier is on or beside the defect, and the spin on the Ga changes in both steps with no bond between anions made or broken, so its mean needn't be the difference of the mean levels. A carrier counts as spread if under about half of it lies in a sphere of 15 atoms' volume. So small a cell can't hold a shallow, hydrogen-like state. A state with no unpaired electron is spin-restricted. Each method has its own state of each charge, which is the lowest that it found, except that one with a spread carrier has to be 0.7 eV lower to count, and one with a carrier trapped elsewhere 0.5 eV. Charges that weren't tried can be lower, as the film itself can trap further carriers. A bond is any contact within 0.45 Å of the covalent radii's sum that no third atom bridges at over 80°. Formation energies have the Fermi level at the method's own valence edge, and exchange atoms with α-Ga and Si. They leave out what the glass itself gained, where undoing the defect shows a gain. If the Ga held all the change, its formal valence would be the charge plus 4. An atom's spin or share is that in its Voronoi cell.", "charges_tried": ["0", "−1", "−2"], "charges_left_out_as_too_large_for_the_cell": ["−3"], "site": "2 of 6", "place_angstrom": [3.3, 4.08, 7.65], "bonds_of_the_Si_that_was_there_in_r2scan": "O at 1.62, N at 1.67, N at 1.71, N at 1.80 Å", "the_host_cells_atoms_by_number_of_bonds_in_r2scan": {"N": {"3": 44}, "O": {"2": 21, "3": 1}, "Si": {"4": 43, "5": 1}}, "structure_before_relaxing_made_from_the_r2scan_host": {"lattice_angstrom": [[11.263, -0.016, 0.034], [-0.017, 10.903, 0.056], [0.034, 0.056, 10.665]], "positions_angstrom": {"N1": [6.02, 0.72, 3.54], "N2": [8.65, 7.94, 7.77], "N3": [4.71, 7.51, 4.01], "N4": [7.74, 3.04, 8.18], "N5": [6.32, 3.41, 5.76], "N6": [2.37, 7.29, 5.45], "N7": [6.5, 10.7, 0.97], "N8": [9.62, 5.68, 1.91], "N9": [10.69, 3.6, 8.2], "N10": [6.73, 6.62, 5.93], "N11": [1.25, 10.53, 1.09], "N12": [2.36, 8.03, 0.31], "N13": [1.79, 3.39, 8.07], "N14": [4.74, 6.95, 9.86], "N15": [2.64, 7.97, 8.29], "N16": [6.69, 5.69, 8.48], "N17": [4.61, 8.49, 6.54], "N18": [7.08, 6.24, 0.83], "N19": [3.99, 10.61, 2.2], "N20": [11.16, 1.14, 9.6], "N21": [6.16, 3.87, 10.51], "N22": [10.05, 3.63, 3.53], "N23": [0.13, 8.1, 6.72], "N24": [7.45, 0.67, 6.04], "N25": [9.88, 1.01, 4.5], "N26": [3.45, 3.3, 0.99], "N27": [0.91, 2.76, 0.24], "N28": [10.05, 10.53, 7.37], "N29": [9.3, 9.41, 5.38], "N30": [0.41, 9.38, 9.29], "N31": [7.08, 8.58, 10.02], "N32": [9.05, 10.04, 9.87], "N33": [0.37, 3.45, 5.36], "N34": [3.88, 5.75, 7.33], "N35": [4.93, 4.99, 4.56], "N36": [2.87, 6.47, 2.73], "N37": [0.07, 6.18, 4.13], "N38": [4.34, 9.75, 10.13], "N39": [4.14, 2.52, 3.79], "N40": [4.3, 4.11, 8.98], "N41": [4.5, 10.82, 5.25], "N42": [9.05, 2.83, 6.14], "N43": [6.81, 9.15, 4.66], "N44": [0.33, 7.7, 1.61], "O45": [0.87, 5.58, 6.73], "O46": [2.13, 9.99, 6.81], "O47": [8.67, 4.71, 10.08], "O48": [5.34, 8.25, 1.4], "O49": [2.15, 9.01, 3.32], "O50": [10.62, 1.09, 1.84], "O51": [9.45, 7.24, 10.31], "O52": [1.65, 5.37, 0.57], "O53": [4.24, 11.06, 7.78], "O54": [6.55, 0.19, 8.98], "O55": [9.15, 7.69, 3.39], "O56": [7.66, 3.94, 2.01], "O57": [3.64, 3.22, 6.32], "O58": [5.13, 4.85, 2.14], "O59": [8.9, 5.35, 7.1], "O60": [8.79, 10.11, 2.89], "O61": [8.21, 1.54, 2.19], "O62": [2.38, 0.68, 3.57], "O63": [4.5, 1.57, 9.88], "O64": [5.68, 2.27, 1.63], "O65": [7.86, 5.13, 4.17], "O66": [1.39, 3.97, 2.74], "Si67": [9.17, 3.78, 7.54], "Si68": [4.98, 9.83, 1.1], "Si69": [5.76, 7.96, 5.31], "Si70": [3.78, 10.08, 6.59], "Si71": [7.27, 4.25, 9.29], "Si72": [7.35, 10.28, 10.2], "Si73": [10.47, 6.95, 2.75], "Si74": [2.31, 10.43, 2.49], "Si75": [4.16, 0.69, 3.67], "Si76": [7.44, 2.35, 6.53], "Si77": [3.55, 8.22, 9.74], "Si78": [7.74, 6.49, 7.34], "Si79": [1.84, 6.79, 1.35], "Si80": [8.65, 8.37, 9.45], "Si81": [8.77, 5.95, 0.44], "Si82": [2.97, 7.76, 3.92], "Si83": [6.52, 4.7, 1.21], "Si84": [4.6, 3.12, 10.29], "Si85": [6.26, 10.78, 5.0], "Si86": [4.7, 3.4, 5.12], "Si87": [1.82, 3.86, 1.15], "Si88": [3.39, 7.29, 6.86], "Si89": [8.44, 8.99, 4.02], "Si90": [8.8, 4.58, 2.96], "Si91": [10.44, 10.63, 9.03], "Si92": [0.54, 2.77, 9.19], "Si93": [6.69, 1.04, 2.08], "Si94": [9.17, 0.13, 5.87], "Si95": [4.92, 0.19, 9.16], "Si96": [4.42, 5.98, 3.3], "Si97": [4.96, 5.7, 8.7], "Si98": [6.57, 5.06, 5.15], "Si99": [0.39, 1.11, 0.57], "Si100": [9.43, 0.71, 2.86], "Si101": [6.05, 7.44, 0.16], "Si102": [0.29, 4.42, 3.88], "Si103": [0.62, 4.0, 6.96], "Si104": [0.92, 8.96, 0.34], "Si105": [0.73, 6.83, 5.68], "Si106": [1.29, 8.92, 7.8], "Si107": [9.85, 8.82, 6.84], "Si108": [4.48, 3.11, 2.29], "Si109": [10.15, 2.64, 4.91], "Ga110": [3.3, 4.08, 7.65]}}, "gap_in_hse06_ev": 4.63, "gap_in_r2scan_ev": 3.67, "levels": [{"charges": "0/−1", "above_valence_edge_in_hse06_ev": 0.68, "below_conduction_edge_in_hse06_ev": 3.95, "above_valence_edge_in_r2scan_ev": 0.27, "notes_on_hse06": ["Here the spin changes on the atoms beside the Ga, and hardly on the Ga itself."]}, {"charges": "−1/−2", "above_valence_edge_in_hse06_ev": 4.37, "below_conduction_edge_in_hse06_ev": 0.26, "above_valence_edge_in_r2scan_ev": 3.61, "notes_on_hse06": ["Here a carrier lies mainly on the film's atoms beyond the defect's first neighbours at charge −2, in a trap that the film has anyway or that the defect made."]}], "vertical_levels": [{"from_charge": "0", "to_charge": "−1", "above_valence_edge_in_hse06_ev": 1.72, "below_conduction_edge_in_hse06_ev": 2.9}], "states_in_hse06": [{"charge": "0", "unpaired_electrons": 1, "carriers": "on or beside the defect", "lowest_of_the_charges_tried_at_fermi_levels": "below 0.68 eV", "formation_energy_in_r2scan_ev": 4.09, "bonds_of_the_added_Ga": "O at 1.77, N at 1.85, N at 1.89, N at 1.97 Å", "atoms_with_most_spin": [{"atom": "N40", "spin": 0.5, "from_the_added_atom_angstrom": 1.9, "bonds": "Si at 1.69, Si at 1.73, Ga at 1.89 Å"}, {"atom": "N21", "spin": 0.25, "from_the_added_atom_angstrom": 4.0, "bonds": "Si at 1.71, Si at 1.71, Si at 1.76 Å"}, {"atom": "N34", "spin": 0.12, "from_the_added_atom_angstrom": 2.0, "bonds": "Si at 1.68, Si at 1.70, Ga at 1.97 Å"}], "other_minima": [{"uncorrected_energy_over_this_in_hse06_ev": -0.16, "unpaired_electrons": 1, "carriers": "some trapped elsewhere in the film"}, {"uncorrected_energy_over_this_in_hse06_ev": -0.09, "unpaired_electrons": 1, "carriers": "some trapped elsewhere in the film"}], "unpaired_electrons_tried_in_either_method": [1], "starts": {"HSE06": 3, "r²SCAN": 14}, "largest_force_ev_per_angstrom": 0.036, "relaxed_positions_of_atoms_that_moved_over_0.15_angstrom": {"N13": [1.73, 3.23, 8.09], "N34": [4.03, 5.83, 7.31], "N40": [4.32, 4.31, 9.19], "O57": [3.76, 2.92, 6.27]}}, {"charge": "−1", "unpaired_electrons": 0, "lowest_of_the_charges_tried_at_fermi_levels": "above 0.68 eV and below 4.37 eV", "formation_energy_in_r2scan_ev": 4.35, "correction_included_in_hse06_ev": 0.24, "bonds_of_the_added_Ga": "O at 1.79, N at 1.81, N at 1.87, N at 2.01 Å", "unpaired_electrons_tried_in_either_method": [0], "starts": {"HSE06": 1, "r²SCAN": 7}, "largest_force_ev_per_angstrom": 0.025, "relaxed_positions_of_atoms_that_moved_over_0.15_angstrom": {"N13": [1.68, 3.16, 8.05], "N34": [4.05, 5.85, 7.23], "N40": [4.27, 4.26, 9.09], "O57": [3.67, 2.99, 6.21]}}, {"charge": "−2", "unpaired_electrons": 1, "carriers": "some trapped elsewhere in the film", "lowest_of_the_charges_tried_at_fermi_levels": "above 4.37 eV", "formation_energy_in_r2scan_ev": 7.97, "correction_included_in_hse06_ev": 0.87, "bonds_of_the_added_Ga": "O at 1.79, N at 1.81, N at 1.88, N at 2.01 Å", "atoms_with_most_spin": [{"atom": "Si104", "spin": 0.52, "from_the_added_atom_angstrom": 6.5, "bonds": "N at 1.77, N at 1.83, N at 1.93, N at 2.15 Å"}, {"atom": "N44", "spin": 0.11, "from_the_added_atom_angstrom": 6.7, "bonds": "Si at 1.67, Si at 1.70, Si at 2.15 Å"}], "other_minima": [{"uncorrected_energy_over_this_in_hse06_ev": 0.73, "unpaired_electrons": 1, "carriers": "on or beside the defect"}], "unpaired_electrons_tried_in_either_method": [1], "starts": {"HSE06": 3, "r²SCAN": 12}, "largest_force_ev_per_angstrom": 0.032, "relaxed_positions_of_atoms_that_moved_over_0.15_angstrom": {"N11": [1.38, 10.61, 1.06], "N13": [1.67, 3.15, 8.07], "N30": [0.48, 9.49, 9.12], "N34": [4.05, 5.87, 7.25], "N37": [0.03, 6.08, 4.24], "N40": [4.26, 4.27, 9.09], "N44": [0.36, 7.59, 1.84], "O46": [2.15, 9.99, 6.63], "O57": [3.6, 3.05, 6.18], "Si104": [0.78, 9.05, 0.31]}}]}